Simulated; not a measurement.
{"formula": "Cu3SbSe3", "space_group": "Pnma", "property": "relaxed structure and ground state", "method": {"name": "r²SCAN+rVV10", "program": "dft", "spin_orbit_shift_from": {"band gap": "r²SCAN+rVV10+SOC", "formation energy": "r²SCAN+rVV10+SOC"}, "in_general": "The crystal is relaxed with density functional theory in a plane-wave PAW code, using r²SCAN+rVV10, with spin. That is r²SCAN, a meta-GGA functional, with the nonlocal rVV10 term for dispersion forces. DFT starts from a learned potential's guess (PET-MAD or PET-OMat) where that lies near the starting structure, and from the starting structure too where the guess goes far. A few collinear magnetic orders are tried wherever a moment survives, and the relaxation keeps the starting symmetry unless such an order lowers it. All this is at 0 K, for perfectly ordered crystals, without zero-point energy, spin–orbit coupling or a Hubbard U."}, "values": {"volume_Å3_per_atom": 20.32, "density_g_per_cm3": 6.41, "formation_energy_eV_per_atom": -0.172, "cohesive_energy_eV_per_atom": 3.5, "band_gap_eV": 0.68, "least_direct_gap_eV": 0.87, "formation_energy_with_spin_orbit_eV_per_atom": -0.169, "band_gap_with_spin_orbit_eV": 0.66, "magnetic_order": "none"}, "structure": {"cell": {"a": 7.978, "b": 10.572, "c": 6.745}, "sites": [["Cu", "4c", 0.2052, 0.25, 0.0535], ["Cu", "8d", 0.1017, 0.0509, 0.23], ["Sb", "4c", 0.2499, 0.25, 0.616], ["Se", "4c", 0.0062, 0.25, 0.3583], ["Se", "8d", 0.158, 0.059, 0.8458]], "relaxed_in": "r²SCAN+rVV10", "starting_structure": "a measured one from the Crystallography Open Database", "before_relaxation": {"space_group": "Pnma", "cell": {"a": 7.986, "b": 10.614, "c": 6.837}, "sites": [["Cu", "4c", 0.1912, 0.25, 0.0691], ["Cu", "8d", 0.0913, 0.0427, 0.2554], ["Sb", "4c", 0.2511, 0.25, 0.6115], ["Se", "4c", 0.006, 0.25, 0.3643], ["Se", "8d", 0.1611, 0.0658, 0.8447]]}}, "measured": ["Measured at an unlisted temperature: a = 7.986 Å, b = 10.614 Å and c = 6.837 Å (Pfitzner, Zeitschrift für anorganische und allgemeine Chemie 621, 685, 1995; COD 1536567). The relaxed volume is 1.8% smaller. In the measured cell, the relaxed fractional coordinates put every atom within 0.22 Å of its measured place. One Sb atom's nearest Cu in the measured crystal lies at 3.16 Å, and in the relaxed one those two lie 2.97 Å apart. One Cu atom's 2 nearest Cu in the measured crystal lie at a mean of 2.66 Å, and in the relaxed one the same atoms lie at a mean of 2.56 Å. Either the calculation or the measurement may be at fault, since published coordinates are often much less sure than the cell."], "notes_on_the_results": {"notes": ["Relaxed Cu₃SbSe₃: space group Pnma, 28 atoms in the primitive cell, 20.32 Å³ per atom, 6.41 g/cm³", "Neighbours: Cu1 has 4 Se (1 at 2.47, 2 at 2.49 and 1 at 2.60 Å), 2 Cu at 2.56 Å and 1 Sb at 2.97 Å [CuSe₄ tetrahedron, angles 106 to 114°]. Cu2 has 4 Se at 2.37 to 2.63 Å and 1 Cu at 2.56 Å [CuSe₄, with angles of 87 to 125°]. Sb has 3 Se (1 at 2.61 and 2 at 2.65 Å) and 1 Cu at 2.97 Å [SbSe₃, with angles of 99 and 101°]. Se1 has 4 Cu (2 at 2.40, 1 at 2.47 and 1 at 2.60 Å) and 1 Sb at 2.61 Å. Se2 has 4 Cu at 2.37 to 2.63 Å and 1 Sb at 2.65 Å.", "DFT ends in this structure both from the starting structure and from a learned potential's guess.", "Formation energy: −0.172 eV per atom, from fcc Cu (space group Fm-3m), rhombohedral Sb (space group R-3m) and trigonal Se (space group P3_121).", "Magnetism: no moments survive from a start with parallel spins.", "Band gap (r²SCAN+rVV10): 0.68 eV, indirect, from Γ to the zone-boundary point k = (0, 0.5, 0.5). The least direct gap is 0.87 eV, at a point near k = (0.17, 0, 0). Here k is in the reciprocal axes of the conventional cell.", "Band gap in r²SCAN+rVV10, with spin–orbit coupling: 0.66 eV, against 0.68 eV without it. With it the least direct gap is 0.84 eV.", "In r²SCAN+rVV10 the coupling raises the formation energy by 0.003 eV per atom, to −0.169."]}, "run_times": {"this_calculation": ["The learned potential PET-MAD, first guess at the structure, which DFT may not use (28 atoms): 16 s on 4 vCPUs (AMD EPYC).", "r²SCAN+rVV10 single point, 5 runs (28 atoms): from 13 s (24 k-points, spin-polarised) to 47 s (96 k-points) on 16 vCPUs, summing to 2.0 min.", "r²SCAN+rVV10 single point (28 atoms, 24 k-points): 23 s on 4 vCPUs (AMD EPYC).", "r²SCAN+rVV10 relaxation, 2 runs (28 atoms, 7 steps): 23 s (36 k-points) and 33 s (24 k-points) on 16 vCPUs (AMD EPYC).", "r²SCAN+rVV10 single point with band energies, 5 runs (28 atoms, 54 k-points): from 16 s (bands at 7 k-points) to 65 s (bands at 29 k-points) on 16 vCPUs (AMD EPYC), summing to 3.3 min.", "r²SCAN+rVV10+SOC single point with band energies (28 atoms, 24 k-points, bands at 15 k-points): 50 s on 16 vCPUs (AMD EPYC).", "Together these used 1.9 vCPU-hours."]}}